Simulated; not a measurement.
{"title": "Dissociative adsorption, on Mo(110), with half a layer of O in threefold hollows (2×1): MeOH dissociates at a bond to H", "sort": "dissociative adsorption", "process": "Steps of this sort occur in chemical vapour and atomic layer deposition. These molecules and this surface are one of many combinations that were calculated for comparison, and need not be a working process.", "equation": "MeOH → OMe* + H*", "notation": "A star marks what is bound to the surface.", "surface": "Mo(110), with half a layer of O in threefold hollows (2×1)", "molecules": ["MeOH, methanol"], "series": [{"series": "on several surfaces: MeOH dissociates at a bond to H", "what_changes": "the surface", "here": "Mo(110), with half a layer of O in threefold hollows (2×1)"}, {"series": "on Mo(110), with half a layer of O in threefold hollows (2×1): HY dissociates at a bond to H", "what_changes": "the molecule HY", "here": "MeOH"}], "method": {"slab": "The slab was cut from the bulk crystal, with 4 atomic layers. The lowest 2 are held at the bulk's places. The cell has r²SCAN+rVV10's own lattice constants. The pattern of O is borrowed from W(110). For this record DFT relaxed all but the 32 held atoms of the slab's 72 (Mo₆₄O₈), in a periodic cell of 10.89 by 10.89 Å at 109° (1.12 nm²) that is 22.5 Å high.", "dft": "Plane-wave PAW DFT in our DFT code, with a cutoff of 540 eV (around which the plane waves fade out), a 3×3 mesh of k-points centred on Γ, Gaussian smearing of 0.2 eV and a dipole correction. Each gas is one molecule in a box, at the same cutoff. Structures were converged on r²SCAN+rVV10's own forces, to 0.03 eV/Å unless a doubt says otherwise, by our optimiser, in which a learned potential only chooses the next point. Each energy is then a single point with a search for lower electronic states, magnetic ones included. The values in rev-vdW-DF2 and RPBE are such single points on r²SCAN+rVV10's structures, and not those methods' own minima or saddles. RPBE has no dispersion term, so can put a state that dispersion binds, as it does a large adsorbed molecule, far too high.", "search": "Paths were searched with the potential PET-MAD (PET-MAD-S 1.6, learned from r²SCAN without spin), with D3(BJ) added. From 8 choices of reacting atoms it relaxed 210 poses with the bonds half made, tried to climb from 32 of them to saddles, and drove the bonds from 20 other starts, and found 48 paths, repeats included. The choices were of these sorts: with the molecule's H brought to an O atom bonded to three Mo, and its O to a Mo atom bonded to ten Mo and one O; with the molecule's H brought to an O atom bonded to three Mo, and its O to a Mo atom bonded to ten Mo and two O; over one Mo atom; with the molecule's H brought to a Mo atom bonded to ten Mo and one O, and its O to a Mo atom bonded to ten Mo and one O; with the molecule's H brought to a Mo atom bonded to ten Mo and two O, and its O to a Mo atom bonded to ten Mo and one O; with the molecule's H brought to a Mo atom bonded to ten Mo and one O, and its O to a Mo atom bonded to ten Mo and two O. A second learned potential made 172 further searches for saddles and relaxed 200 poses of the adsorbed gas. 8 of the lowest paths were then tried in DFT. The record gives one that runs downhill from the gas if there is one, and otherwise the lowest, preferring those without side reactions. Each saddle has a negative curvature in DFT, and was followed down on both sides. A lower path, or another reaction altogether, may exist. Any barrier between the gas and the path's start wasn't searched for in DFT.", "zero_point_terms": "They are harmonic, from the vibrations of 11 atoms at and around the reacting bonds, with all the others held. Each is for r²SCAN+rVV10's own states, and needn't suit a method whose value is between others.", "warnings": "The optimiser's points go through the program's interface for dynamics, which can warn of a trajectory's energy whenever the search jumps to an unrelated structure. A real change of electronic state at a given structure shows against its single point, and is then listed as a doubt."}, "known_errors": ["This sort of step missed our check against measurements. Against 10 barriers from the gas to the dissociation of H₂, CH₄ and NH₃ on elemental metals, derived from experiments, r²SCAN+rVV10 was off by 0.34 eV on average (55% of their mean size), and too low in 9. Of 24 differences over 0.3 eV between those cases, r²SCAN+rVV10 had the right sign in 24, and was off by 0.26 eV (35%) on average. Most of the references are for a rigid face, where ours relaxes. That of H₂ on Ru is on the way in from the gas, where ours is a later saddle. No precursor was checked.", "In 97 random steps of this kind, searched with one potential, a second search with twice the tries found a path more than 0.1 eV lower, or one with no barrier, in 16, where barriers averaged 0.9 eV. Three slower ones hadn't ended, and neither search can find a mechanism that wasn't among its routes.", "On our structures, mostly of non-metals, VASP's single points repeated 133 of r²SCAN+rVV10's barriers to 0.008 eV on average (1% of their mean size), and 159 reaction energies to 0.012 eV (1%). A finer k-mesh moved such values by under 0.01 eV on average (under 1%), and by 0.17 eV at most.", "Energies are electronic ones, extrapolated to no smearing, with no zero-point, thermal or entropy terms and no spin–orbit coupling. They hold for this slab and coverage, and the slab's size wasn't varied for this case."], "reacting_bonds": {"site_and_mechanism": "with the molecule's H brought to an O atom bonded to three Mo, and its O to a Mo atom bonded to ten Mo and one O", "bonds_to_break": ["H78–O74"], "pairs_that_the_search_drew_together": ["H78–O65", "O74–Mo50"]}, "outcome": "One saddle was found on the path.", "values": [{"quantity": "barrier", "definition": "The energy of the saddle less that of the adsorbed complex. The path itself starts 0.14 eV above the latter, and no barrier between those two was calculated.", "eV": {"r²SCAN+rVV10": 0.32, "rev-vdW-DF2": 0.31, "RPBE": 0.4}, "agreement": "The slab's 2 methods with dispersion span 0.01 eV, or 3% of r²SCAN+rVV10's value.", "zero_point_term_to_add_eV": {"r²SCAN+rVV10": -0.13}}, {"quantity": "saddle's energy from the gas", "definition": "The energy of the saddle less that of the reactants apart. It's negative where the saddle lies below the gas's level.", "eV": {"r²SCAN+rVV10": -0.69, "rev-vdW-DF2": -0.55, "RPBE": 0.33}, "agreement": "The slab's 2 methods with dispersion agree on the sign, and span 0.14 eV, or 20% of r²SCAN+rVV10's value. RPBE, without dispersion, has the opposite sign to r²SCAN+rVV10.", "zero_point_term_to_add_eV": {"r²SCAN+rVV10": -0.07}}, {"quantity": "reverse barrier", "definition": "The energy of the saddle less that of the path's end.", "eV": {"r²SCAN+rVV10": 0.24, "rev-vdW-DF2": 0.27, "RPBE": 0.34}, "agreement": "The slab's 2 methods with dispersion span 0.03 eV, or 13% of r²SCAN+rVV10's value.", "zero_point_term_to_add_eV": {"r²SCAN+rVV10": -0.11}}, {"quantity": "adsorption energy", "definition": "The energy of the adsorbed complex less that of the reactants apart. It's negative where the gas binds, before it reacts. Only places near the reacting sites were searched.", "eV": {"r²SCAN+rVV10": -1.02, "rev-vdW-DF2": -0.86, "RPBE": -0.07}, "agreement": "The slab's 2 methods with dispersion agree on the sign, and span 0.16 eV, or 16% of r²SCAN+rVV10's value. RPBE, without dispersion, has the same sign as r²SCAN+rVV10.", "zero_point_term_to_add_eV": {"r²SCAN+rVV10": 0.07}}, {"quantity": "reaction energy", "definition": "The energy of the path's end less that of the reactants apart. It's negative where the step releases energy. The product is the minimum in which this path ends, and may not be the lowest.", "eV": {"r²SCAN+rVV10": -0.94, "rev-vdW-DF2": -0.82, "RPBE": -0.01}, "agreement": "The slab's 2 methods with dispersion agree on the sign, and span 0.12 eV, or 13% of r²SCAN+rVV10's value.", "zero_point_term_to_add_eV": {"r²SCAN+rVV10": 0.04}}, {"quantity": "reaction energy to the lowest product found", "definition": "The same equation's energy, to the lowest product of a separate search over sites and conformers, which a learned potential proposed and DFT relaxed. No path to that product was calculated. This case's series take this value. Its route or site, before it relaxed: with the molecule's H brought to a Mo atom bonded to ten Mo and one O, and its O to a Mo atom bonded to ten Mo and one O. In it O74 is bonded to C73, Mo52, Mo64 and Mo49; H78 is bonded to Mo49, Mo50 and Mo61.", "eV": {"r²SCAN+rVV10": -2.13, "rev-vdW-DF2": -1.92, "RPBE": -0.93}, "agreement": "The slab's 2 methods with dispersion agree on the sign, and span 0.21 eV, or 10% of r²SCAN+rVV10's value. RPBE, without dispersion, has the same sign as r²SCAN+rVV10."}], "rate_constants": {"about": "log₁₀ of rates in s⁻¹ over one saddle at one site, by harmonic transition-state theory. Each takes its method's energies, and r²SCAN+rVV10's quantum vibrations of the atoms that the zero-point terms cover, with those under 50 cm⁻¹ raised to that. The spread is that of the methods with dispersion. It isn't the whole error, since tunnelling, other paths, anharmonic motion and the other atoms' entropy are left out. None is given where a barrier is too low for the theory, or from a molecule that the method binds by under 3kT. They haven't been checked against measurements, and aren't rates of growth or etching.", "tables": [{"of": "From the adsorbed complex over the saddle. The molecule can desorb instead, so this doesn't rank gases by how readily they react.", "rates": [{"celsius": 100, "log10_per_second": {"r²SCAN+rVV10": 10.1, "rev-vdW-DF2": 10.3, "RPBE": null}, "spread_in_decades": 0.2}, {"celsius": 200, "log10_per_second": {"r²SCAN+rVV10": 10.7, "rev-vdW-DF2": 10.9, "RPBE": null}, "spread_in_decades": 0.2}, {"celsius": 300, "log10_per_second": {"r²SCAN+rVV10": 11.1, "rev-vdW-DF2": 11.2, "RPBE": null}, "spread_in_decades": 0.1}, {"celsius": 400, "log10_per_second": {"r²SCAN+rVV10": 11.4, "rev-vdW-DF2": 11.5, "RPBE": null}, "spread_in_decades": 0.1}]}, {"of": "Backwards from the path's end over the saddle.", "rates": [{"celsius": 100, "log10_per_second": {"r²SCAN+rVV10": 10.7, "rev-vdW-DF2": 10.4, "RPBE": 9.4}, "spread_in_decades": 0.3}, {"celsius": 200, "log10_per_second": {"r²SCAN+rVV10": 11.1, "rev-vdW-DF2": 10.9, "RPBE": 10.1}, "spread_in_decades": 0.2}, {"celsius": 300, "log10_per_second": {"r²SCAN+rVV10": 11.4, "rev-vdW-DF2": 11.2, "RPBE": 10.5}, "spread_in_decades": 0.2}, {"celsius": 400, "log10_per_second": {"r²SCAN+rVV10": 11.6, "rev-vdW-DF2": 11.4, "RPBE": 10.9}, "spread_in_decades": 0.2}]}]}, "states": {"about": "All of these are r²SCAN+rVV10's, unless a key names another method. An atom's number is its place in the cell, and a bonded neighbour is any atom within about 1.3 times the sum of the covalent radii, which at a saddle can be a mere contact. Energies count from the surface before the step, with any arriving gas far away. An imaginary wavenumber is from DFT's curvature along a direction that the optimiser's model gave, so its size is a lower limit. Stiff vibrations are the harmonic ones above 1300 cm⁻¹, of the atoms around the reacting bonds alone. Where a molecule has no bound empty level, its LUMO is a state of its box. A d band's centre is taken from 10 eV below the Fermi level to 5 eV above. The dipole is the whole cell's, and is positive where its positive end is on top.", "in_order": [{"state": "the surface before the step", "is": "a minimum", "bonded_neighbours_Å": {"Mo50": "O66 2.02, 10 Mo at 2.60 to 3.18", "O65": "Mo49 2.02, Mo54 2.04, Mo53 2.05"}, "bader_charges_e": {"Mo50": 0.37, "O65": -1.09}, "work_function_eV": 5.17, "d_band_centres_from_the_fermi_level_eV": {"Mo50": -0.53}, "dipole_e_Å": -0.25}, {"state": "the arriving gas", "is": "a molecule of CH₄O", "lengths_Å": {"H78–O74": 0.96}, "stiff_vibrations_per_cm": [1376, 1474, 1495, 1508, 2990, 3036, 3114, 3831], "bonded_neighbours_Å": {"O74": "H78 0.96, C73 1.42", "H78": "O74 0.96"}, "bader_charges_e": {"O74": -1.11, "H78": 0.56}, "homo_lumo_gap_eV": {"r²SCAN+rVV10": 6.43}}, {"state": "the adsorbed complex", "is": "a minimum off the path, the lowest that was found with the gas whole, which may lie at another site", "energy_eV": -1.02, "lengths_Å": {"H78–O74": 0.97, "O74–Mo64": 2.4, "O74–Mo52": 2.41}, "stiff_vibrations_per_cm": [1352, 1460, 1483, 1491, 3045, 3136, 3145, 3599], "bonded_neighbours_Å": {"Mo52": "O68 2.04, O74 2.41, 10 Mo at 2.59 to 3.18", "Mo64": "O72 2.04, O71 2.09, O74 2.40, 10 Mo at 2.59 to 3.17", "O74": "H78 0.97, C73 1.46, Mo64 2.40, Mo52 2.41", "H78": "O74 0.97"}, "bader_charges_e": {"Mo52": 0.52, "Mo64": 0.71, "O74": -1.18, "H78": 0.62, "sum over the atoms from the gas": 0.05}, "work_function_eV": 4.27, "dipole_e_Å": 0.31, "other_bonds_since_the_reactants": "Mo52–O74 and Mo64–O74 formed"}, {"state": "the path's start", "is": "a minimum", "energy_eV": -0.88, "lengths_Å": {"H78–O74": 0.98, "H78–O65": 1.78, "O74–Mo50": 2.41}, "other_bonds_since_the_reactants": "Mo49–O74 formed"}, {"state": "the saddle", "is": "a saddle", "energy_eV": -0.69, "lengths_Å": {"H78–O74": 1.23, "H78–O65": 1.17, "O74–Mo50": 2.27}, "imaginary_wavenumber_per_cm": 822, "stiff_vibrations_per_cm": [1468, 1484, 1495, 1646, 3032, 3112, 3133], "bonded_neighbours_Å": {"Mo50": "O66 2.10, O74 2.27, 10 Mo at 2.58 to 3.23", "O65": "H78 1.17, Mo53 2.06, Mo54 2.07, Mo49 2.28", "O74": "H78 1.23, C73 1.44, Mo49 2.25, Mo50 2.27", "H78": "O65 1.17, O74 1.23"}, "bader_charges_e": {"Mo50": 0.51, "O65": -1.2, "O74": -1.2, "H78": 0.64, "sum over the atoms from the gas": 0.04}, "work_function_eV": 4.52, "dipole_e_Å": 0.15, "other_bonds_since_the_reactants": "Mo49–O74 formed"}, {"state": "the path's end", "is": "a minimum", "energy_eV": -0.94, "lengths_Å": {"H78–O74": 1.85, "H78–O65": 0.98, "O74–Mo50": 2.19}, "stiff_vibrations_per_cm": [1464, 1479, 1493, 3007, 3086, 3092, 3491], "bonded_neighbours_Å": {"Mo50": "O66 2.09, O74 2.19, 10 Mo at 2.61 to 3.21", "O65": "H78 0.98, Mo53 2.08, Mo54 2.10", "O74": "C73 1.43, Mo49 2.09, Mo50 2.19", "H78": "O65 0.98"}, "bader_charges_e": {"Mo50": 0.57, "O65": -1.19, "O74": -1.19, "H78": 0.61, "sum over the atoms from the gas": 0.01}, "work_function_eV": 4.64, "dipole_e_Å": 0.08, "other_bonds_since_the_reactants": "Mo49–O74 formed, and Mo49–O65 parted"}]}, "structures": {"about": "Positions in Å of the reacting groups and the atoms that hold them, with the vacuum along +z. The slab is periodic in its plane, so two bonded atoms may be printed a cell apart. The minima and saddles are r²SCAN+rVV10's.", "the path's start": "Mo49 3.52 5.19 12.69; Mo50 2.58 7.76 12.69; Mo53 6.39 5.10 12.69; Mo54 5.47 7.68 12.67; O65 5.05 6.07 13.85; C73 1.94 6.32 15.87; O74 2.77 6.43 14.69; H75 2.36 5.55 16.52; H76 1.93 7.29 16.38; H77 0.94 6.05 15.55; H78 3.72 6.55 14.93", "the saddle": "Mo49 3.49 5.15 12.66; Mo50 2.58 7.75 12.73; Mo53 6.39 5.10 12.70; Mo54 5.47 7.70 12.67; O65 5.11 6.12 13.95; C73 2.16 6.13 15.70; O74 2.89 6.34 14.48; H75 2.47 5.17 16.14; H76 2.40 6.95 16.39; H77 1.09 6.11 15.50; H78 4.11 6.30 14.54", "the path's end": "Mo49 3.45 5.11 12.60; Mo50 2.65 7.69 12.75; Mo53 6.41 5.18 12.75; Mo54 5.52 7.75 12.66; O65 5.77 6.43 14.27; C73 2.37 6.05 15.55; O74 3.10 6.24 14.33; H75 2.72 5.14 16.03; H76 2.56 6.91 16.20; H77 1.29 5.97 15.36; H78 4.90 6.32 14.72"}, "run_times": ["search for the step's paths with the learned potential PET-MAD and D3(BJ) (78 atoms): 1,522 s on 16 vCPUs (AMD EPYC).", "first guesses at the step's saddles with the learned potential PET-MAD and D3(BJ) (78 atoms): 216 s on 16 vCPUs (AMD EPYC).", "searches for saddles and their ends with a learned potential, and not DFT, 3 runs (78 atoms): 19 to 120 s each on one shared H100.", "turning groups about their bonds, with no energies: 2 s on 4 vCPUs (Intel Xeon).", "relaxations with a learned potential, and not DFT, 2 runs (78 atoms): 16 to 31 s each on one shared H100.", "checks of the proposed structures with the learned potential PET-MAD and D3(BJ), 2 runs (78 atoms): 15 to 81 s each on 8 vCPUs (AMD EPYC, Intel Xeon).", "r²SCAN+rVV10 relaxation in our DFT code, with the learned potential PET-MAD choosing the steps, 8 runs (72 to 78 atoms): 127 to 716 s each on 16 vCPUs (AMD EPYC, Intel Xeon, Intel Xeon 6975P-C).", "r²SCAN+rVV10 single point in our DFT code, with a search for lower electronic states, 11 runs (72 to 78 atoms): 469 to 1,606 s each on 16 vCPUs (AMD EPYC, Intel Xeon, Intel Xeon 6975P-C).", "r²SCAN+rVV10 relaxation of a molecule in our DFT code, with the learned potential PET-MAD choosing the steps (6 atoms): 16 s on 8 vCPUs (AMD EPYC).", "r²SCAN+rVV10 single point of a molecule in our DFT code, with a search for lower electronic states (6 atoms): 18 s on 8 vCPUs (AMD EPYC).", "r²SCAN+rVV10 search for saddles and their ends in our DFT code, with the learned potential PET-MAD choosing the steps (78 atoms): 6,421 s on 16 vCPUs (Intel Xeon).", "search for the lowest product with the learned potential PET-MAD and D3(BJ) (78 atoms): 151 s on 16 vCPUs (Intel Xeon).", "rev-vdW-DF2 single point in our DFT code, with a search for lower electronic states, 2 runs (72 to 78 atoms): 476 to 599 s each on 16 vCPUs (Intel Xeon).", "RPBE single point in our DFT code, with a search for lower electronic states, 2 runs (72 to 78 atoms): 362 to 449 s each on 16 vCPUs (Intel Xeon).", "rev-vdW-DF2 single point of a molecule in our DFT code, with a search for lower electronic states (6 atoms): 13 s on 8 vCPUs (AMD EPYC).", "RPBE single point of a molecule in our DFT code, with a search for lower electronic states (6 atoms): 7 s on 8 vCPUs (AMD EPYC).", "rev-vdW-DF2 single points on 3 structures in our DFT code, with a search for lower electronic states (78 atoms): 2,063 s on 16 vCPUs (Intel Xeon).", "RPBE single points on 3 structures in our DFT code, with a search for lower electronic states (78 atoms): 4,360 s on 16 vCPUs (Intel Xeon).", "r²SCAN+rVV10 force constants by finite differences in our DFT code, 4 runs (72 to 78 atoms): 1,792 to 6,999 s each on 16 vCPUs (AMD EPYC, Intel Xeon).", "r²SCAN+rVV10 force constants by finite differences in our DFT code (6 atoms): 66 s on 8 vCPUs (AMD EPYC)."]}